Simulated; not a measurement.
{"formula": "FeCoAs", "space_group": "P-62m", "property": "magnetic ground state among collinear orders", "method": {"name": "r²SCAN", "program": "dft", "known_error": "On metals of V to Ni other than oxides and halides in our tests, it told rightly whether a magnet has a net moment or is an antiferromagnet in 82 of 96, made strong magnets' net moments 14% too large on average, and gave moments to 13 of 22 that have no magnetic order."}, "notes": ["The moments are spins alone, and a site's is that within a sphere whose radius is about 0.4 of its atom's shortest bond.", "r²SCAN puts the magnetic metals Cr, Fe and Co too low in energy beside many of their compounds, so one that has been made can seem unstable, most of all where that element is among its competing phases.", "r²SCAN can give a metal moments that are too large, or that the real one lacks, and can choose the wrong order."], "caution": "Some of these results are doubtful; see the notes after them.", "structure": {"cell": {"a": 6.005, "c": 3.59}, "sites": [["Fe", "3f", 0.4055, 0, 0], ["Co", "3g", 0.7469, 0, 0.5], ["As", "1a", 0, 0, 0], ["As", "2d", "1/3", "2/3", 0.5]], "relaxed_in": "r²SCAN", "starting_structure": "a calculated one from the Open Quantum Materials Database"}, "values": {"magnetic_order": "antiferromagnetic", "kind_of_order_is_decided_in_this_method": true, "net_moment_μB_per_formula_unit": 0.0, "site_moments_μB": {"Fe": [2.81, -2.81]}, "list_of_orders": [{"order": "parallel spins", "energy_meV_per_magnetic_atom": 0}, {"order": "the ground state's order (spins opposed in none of the Fe–Fe pairs at 3.14 Å, all at 3.57 Å and none at 4.31 Å)", "energy_meV_per_magnetic_atom": 0.9}, {"order": "spins opposed in 2/3 of the Fe–Fe pairs at 3.14 Å, none at 3.57 Å and none at 4.31 Å", "energy_meV_per_magnetic_atom": 34}, {"order": "spins opposed in 1/3 of the Fe–Fe pairs at 3.14 Å, none at 3.57 Å and 2/3 at 4.31 Å", "energy_meV_per_magnetic_atom": 40}]}, "ground_state": {"method": "r²SCAN", "program": "dft", "energy_above_hull_meV_per_atom": 201}, "notes_on_the_results": {"notes": ["By their coarse meshes of k-points, the list's energies can be several meV off.", "Spins are parallel out to 3.16 Å, and opposed in all of the Fe–Fe pairs at 3.59 Å and in none at 4.22 Å. The spins form alternating (001) layers, 3.6 Å apart.", "This is the lowest state found from 16 collinear starts. The list's distances and energies, per Fe, are from rougher runs with fewer k-points, on the structure relaxed from parallel spins. With the two compared states relaxed and with the full k-points, this state lies 7.1 meV per Fe below parallel spins. The list leaves out further states, from +55 up."]}}